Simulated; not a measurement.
{"formula": "ScZrPdZn", "space_group": "P4mm", "property": "relaxed structure and formation energy", "method": {"name": "r²SCAN", "program": "dft", "known_error": "On alloys and other crystals with few anions or none in our tests, it missed measured formation enthalpies by 0.05 eV per atom and volumes by 1.5% on average. Its competing phases and elements may have used any of our builds. Put on one zero, their energies agreed within 0.13 meV per atom in nine of ten, but about one magnetic run in fifty ended in another state."}, "notes": ["A learned potential took the relaxation's first steps, and DFT finished it. No distortion of lower symmetry was looked for, except any that an order of spins or orbitals brings, so the crystal may be unstable against one.", "The hull is built from a list of measured and predicted phases of these elements, in the same method. Most of those were relaxed by a learned potential and then loosely by DFT, which in a few left the potential's cell as it was.", "In our tests the cohesive energies of 22 transition metals missed by 0.4 eV per atom on average, and a compound carries its elements' errors in proportion.", "The states at the Fermi level are averaged over about 0.1 eV.", "Our list of phases has no other structure of this formula, so none was compared."], "structure": {"cell": {"a": 3.32, "c": 6.629}, "sites": [["Sc", "1a", 0, 0, 0], ["Zr", "1a", 0, 0, 0.4978], ["Pd", "1b", 0.5, 0.5, 0.2433], ["Zn", "1b", 0.5, 0.5, 0.7498]], "relaxed_in": "r²SCAN", "before_relaxation": {"source": "a calculated one from the Alexandria database", "space_group": "P4mm", "cell": {"a": 3.34, "c": 6.648}, "sites": [["Sc", "1a", 0, 0, 0], ["Zr", "1a", 0, 0, 0.4983], ["Pd", "1b", 0.5, 0.5, 0.2411], ["Zn", "1b", 0.5, 0.5, 0.751]]}}, "values": {"formation_energy_eV_per_atom": -0.555, "energy_above_hull_meV_per_atom": 60, "cohesive_energy_eV_per_atom": 4.38, "band_gap_eV": 0.0, "states_at_fermi_level_per_eV_per_atom": 0.61, "unenhanced_sommerfeld_coefficient_mJ_per_K2_per_mol_of_atoms": 1.44, "density_g_per_cm3": 7.0, "volume_Å3_per_atom": 18.27, "magnetic_order": "none", "dimensions_of_bonding": 3, "is_polar": true, "nearest_neighbours_Å": {"Sc–Pd": 2.85, "Sc–Zn": 2.87, "Zr–Zn": 2.88}, "neighbours": {"Sc": "4 Pd at 2.85 Å, 4 Zn at 2.87 Å, 2 Zr at 3.30 and 3.33 Å and 4 Sc at 3.32 Å", "Zr": "4 Zn at 2.88 Å, 4 Pd at 2.89 Å, 2 Sc at 3.30 and 3.33 Å and 4 Zr at 3.32 Å", "Pd": "4 Sc at 2.85 Å, 4 Zr at 2.89 Å, 2 Zn at 3.27 and 3.36 Å and 4 Pd at 3.32 Å", "Zn": "4 Sc at 2.87 Å, 4 Zr at 2.88 Å, 2 Pd at 3.27 and 3.36 Å and 4 Zn at 3.32 Å"}, "lowest_mixture_of_other_formulas": [{"formula": "ScPd", "space_group": "Pm-3m", "share_of_atoms": 0.5, "formation_energy_eV_per_atom": -0.908, "structure_is_from": "the Materials Project"}, {"formula": "ZrZn", "space_group": "Pm-3m", "share_of_atoms": 0.5, "formation_energy_eV_per_atom": -0.322, "structure_is_from": "the Materials Project"}], "energy_above_that_mixture_meV_per_atom": 60}, "notes_on_the_results": {"notes": ["The formation energy is relative to hcp Sc (ferromagnetic in r²SCAN, unlike the real metal; the moments lower that metal by about 40 meV per Sc atom), ω-Zr (lower in r²SCAN than its usual form), fcc Pd (ferromagnetic in r²SCAN, unlike the real metal; the moments lower that metal by about 10 meV per Pd atom) and hcp Zn.", "No lower state came from starting with parallel or opposed spins. The first, coarse run had moments, which died in the relaxation."]}, "run_times": {"relaxation_and_ground_state": ["The learned potential PET-MAD, first guess at the structure, which DFT may not use (4 atoms): 7 s on 4 vCPUs (AMD EPYC).", "r²SCAN single point, 11 runs: from 6 s (4 atoms, 432 k-points, light settings) to 45 s (8 atoms, 216 k-points, spin-polarised, light settings) on 4 vCPUs (Intel Xeon), summing to 3.1 min.", "r²SCAN relaxation, 2 runs (4 atoms, 512 k-points, spin-polarised, 7 steps): 39 to 49 s each on 4 vCPUs (Intel Xeon).", "r²SCAN relaxation (4 atoms, 2,744 k-points, 6 steps): 14 s on 16 vCPUs (Intel Xeon).", "r²SCAN single point with band energies (4 atoms, 576 k-points, bands at 269 k-points): 19 s on 4 vCPUs (Intel Xeon).", "Together these used 24 vCPU-minutes."]}}